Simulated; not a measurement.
{"formula": "ZrAgAu", "space_group": "Imm2", "property": "electric field gradients and quadrupole couplings", "method": {"name": "r²SCAN", "program": "dft", "known_error": "These runs use's own PAW data, which differ from the ground state's."}, "notes": ["The gradients are for atoms at rest. Vzz is the tensor's principal value of largest size. A coupling is the size of eQVzz/h, for the isotope's tabulated quadrupole moment Q (Stone, IAEA, INDC(NDS)-0833, 2021).", "Spin–orbit coupling is left out, which can move the gradients at and beside Au. In our tests it moved some heavy elements' by next to nothing, and Bi's in Bi₂Se₃ by over half."], "caution": "Some of these results are doubtful; see the notes after them.", "values": {"sites": {"Zr": {"Vzz_1e21_V_per_m2": -1.76, "asymmetry": 0.96, "isotope": "91Zr", "quadrupole_coupling_size_MHz": 7.49, "highest_NQR_line_MHz": 2.0}, "Ag": {"Vzz_1e21_V_per_m2": -1.02, "asymmetry": 0.58}, "Au": {"Vzz_1e21_V_per_m2": 4.76, "asymmetry": 0.8, "Vzz_axis": "along a (towards a neighbouring Au)", "isotope": "197Au", "quadrupole_coupling_size_MHz": 62.9, "highest_NQR_line_MHz": 34.6}}}, "structure": {"cell": {"a": 3.243, "b": 3.913, "c": 8.832}, "sites": [["Zr", "2a", 0, 0, 0], ["Ag", "2a", 0, 0, 0.3275], ["Au", "2a", 0, 0, 0.6651]], "relaxed_in": "r²SCAN", "starting_structure": "a calculated one from the Alexandria database"}, "ground_state": {"method": "r²SCAN", "program": "dft", "energy_above_hull_meV_per_atom": 40, "magnetic_order": "none"}, "notes_on_the_results": {"notes": ["By Löwdin's projections in the DFT code, Au's d orbitals hold 9.59 electrons, and dxy + dx²−y² − (dxz + dyz)/2 − dz² is −0.05, with z along the axis of Vzz. These counts move charge from anions to cations, so they compare only between sites with like neighbours, and to about 0.03 electron. A positive imbalance makes Vzz more positive, but uneven p orbitals, which aren't counted, often outweigh it.", "The gradient at Au is less sure than the known error says. Those of linear gold(I) were 11 to 38% too small, and those of square-planar gold(III) up to 1.9 mm/s off, most of all where the measured one is near zero.", "At Zr and Ag, a coarser mesh of k-points may change the gradient by up to a quarter, or by 0.04 × 10²¹ V/m² where it is small.", "Where the asymmetry is near 1, Vzz's sign and axis say little."]}, "run_times": {"this_property": ["r²SCAN single point with electric field gradients (3 atoms, 19,773 k-points): 2.5 min on 4 vCPUs (Intel Xeon).", "r²SCAN single point with electric field gradients on a coarser k-mesh as a check (3 atoms, 7,680 k-points): 2.3 min on 4 vCPUs (Intel Xeon).", "r²SCAN single point (3 atoms, 3,840 k-points): 34 s on 4 vCPUs (AMD EPYC).", "Together these used 22 vCPU-minutes."]}}